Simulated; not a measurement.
{"material": "amorphous Co₆₅Ni₂₀P₁₅", "nominal_atomic_percent": {"Co": 65.0, "Ni": 20.0, "P": 15.0}, "how_its_cells_were_made": "The learned potential PET-OMat-S 1.0 cooled 4 melts of about 100 atoms (starting temperature 1600 to 1800 K) at 18 to 19 K/ps, with its pressure corrected to DFT's, to 45% of their starting temperature, and then to 300 K in a few ps. VASP, in r²SCAN at one k-point, with collinear spin from a ferromagnetic start, then relaxed each glass's atoms and volume at 0 K. So fast a quench leaves more disorder than a real glass has, and the composition may really crystallise or unmix.", "cell": "Number 1 of 4. One cell's values scatter about the glass's.", "atoms_in_the_cell": {"Co": 65, "Ni": 20, "P": 15}, "structure": {"method": "A learned potential's quench, relaxed in r²SCAN by VASP.", "cubic_cell_side_angstrom": 10.307, "positions_angstrom": {"Co": [[3.99, 1.8, 4.63], [2.1, 5.08, 8.13], [5.04, 7.71, 2.64], [2.19, 4.87, 2.31], [8.78, 2.5, 3.62], [3.53, 3.53, 6.8], [4.13, 7.28, 9.47], [0.43, 7.04, 6.06], [10.13, 10.0, 0.41], [6.25, 5.73, 3.86], [6.74, 1.09, 7.92], [4.01, 2.4, 0.24], [6.61, 5.69, 6.51], [10.19, 8.61, 8.69], [7.94, 5.08, 8.61], [1.99, 8.87, 9.96], [2.34, 1.28, 6.31], [4.41, 7.86, 7.07], [8.65, 8.97, 5.35], [3.85, 5.74, 3.68], [2.87, 9.8, 7.77], [6.11, 8.06, 0.32], [9.17, 5.2, 6.51], [0.06, 3.54, 2.23], [5.93, 5.46, 9.85], [6.24, 7.78, 5.41], [8.26, 2.87, 7.52], [1.27, 3.8, 6.41], [2.13, 2.65, 8.67], [4.52, 3.59, 2.77], [8.48, 7.45, 7.28], [2.06, 7.6, 7.73], [2.75, 3.89, 4.56], [5.98, 0.62, 0.05], [0.23, 1.17, 2.49], [10.29, 6.2, 8.46], [8.17, 2.1, 1.42], [2.45, 2.4, 2.71], [7.4, 3.82, 5.19], [4.31, 0.93, 2.36], [5.07, 4.11, 5.13], [8.9, 10.26, 7.4], [10.06, 0.55, 4.82], [6.98, 6.47, 1.74], [1.79, 6.99, 3.8], [4.46, 5.6, 7.76], [8.81, 5.49, 0.75], [6.15, 9.78, 2.3], [0.91, 2.47, 4.4], [10.23, 3.75, 8.38], [2.07, 0.31, 3.95], [6.03, 3.6, 7.39], [0.08, 1.74, 6.99], [4.22, 9.24, 0.72], [4.85, 5.63, 1.58], [8.01, 1.33, 5.62], [6.34, 7.27, 8.35], [0.81, 9.0, 2.3], [6.62, 10.1, 4.64], [0.94, 0.52, 8.83], [6.4, 2.01, 3.65], [6.9, 4.17, 1.86], [3.36, 4.95, 10.28], [4.75, 0.01, 6.33], [2.65, 5.98, 5.92]], "Ni": [[7.77, 9.23, 9.27], [0.82, 4.83, 0.11], [0.53, 5.0, 4.42], [8.51, 10.24, 3.01], [2.6, 8.7, 5.6], [8.6, 5.1, 3.29], [6.82, 9.27, 7.0], [4.35, 9.52, 4.12], [2.84, 7.18, 1.48], [6.64, 3.01, 9.74], [5.14, 9.46, 8.71], [4.39, 1.62, 8.09], [8.51, 8.28, 1.29], [7.37, 8.07, 3.41], [8.68, 1.29, 9.38], [0.25, 7.3, 0.57], [0.29, 2.24, 0.15], [9.64, 7.36, 3.53], [2.14, 0.59, 1.06], [0.7, 9.57, 6.67]], "P": [[5.85, 2.0, 5.91], [8.78, 3.53, 10.13], [2.09, 3.2, 0.77], [8.18, 6.54, 5.03], [3.48, 0.44, 9.65], [4.55, 3.7, 8.94], [0.2, 5.84, 2.25], [8.46, 7.13, 9.62], [7.92, 0.01, 0.88], [9.52, 3.27, 5.58], [1.96, 6.64, 9.75], [5.86, 2.28, 1.49], [4.18, 7.42, 4.88], [2.98, 9.2, 2.45], [0.62, 8.85, 4.53]]}}, "density": {"method": "The volume that VASP's r²SCAN gave after the learned potential's quench.", "known_error": "Against 31 measured amorphous metals it was 3% high on average, and its root-mean-square error in a change was 9%.", "g_per_cm3": 8.29}}